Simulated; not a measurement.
{"material": "CuAu(101) on InTaO₄(−111) (wolframite structure)", "family": "metal films on oxides and halides", "design": {"metal": "CuAu(101)", "substrate": "InTaO4(-111)"}, "interface": "CuAu(101) on InTaO₄(−111) (wolframite structure)", "metal_structure": "L1₀", "model": "A clean film on a clean face, at 0 K. It is strained to a common cell with at least six of its atoms to a layer, and never to a smaller one or a multiple of that, even where the two lattices match, so it usually meets the face at many different sites. The work of adhesion is the work to part them, or twice the metal's surface energy if that is less. The contact angle follows from it by the Young–Dupré equation.", "method": "r²SCAN+rVV10 with PAW at 450 eV, in the DFT code. The learned potential PET-MAD searched for the face's reconstruction and the film's placing, and DFT relaxed the lowest that it found, with the ceramic's lower half held and the film's outer layers rigid. There is no dipole correction. Each material's crystal and surface energy, and an insulator's band edges, were calculated once beforehand, and aren't among this design's timed runs.", "check_against_measurements": {"summary": "The work of adhesion was compared with published wetting, mostly read at second hand (Harding 1970, Ogino 1973, Li 1992, Gladkikh 2015, and others). Nearly all is of liquid drops, whose works were divided by 0.78, the median ratio of the liquids' measured tensions to the calculated surface energies. On 46 pairs, changes were 0.73 J/m² off, against 0.84 for predicting none, but changes of substrate alone were no better than predicting none, and Fe, Co and Ni on silica came out about 1 J/m² too low. So the least change is supported only for a change of metal. A single contact angle, fitted to all pairs, does better, at 0.60. Pairs that reacted in the laboratory were left out, though some are allowed here, such as Ti on MgO. The angle was not scored, and the height and the barrier are unchecked. Three pairs that were found later, on Y₂O₃ and BaTiO₃, were missed by 0.4 to 0.6 J/m², and leave those figures nearly as they are. Only 16 of the listed crystals were compared, so the rest are unchecked, as are films of Sb, Bi and compounds.", "properties": {"work of adhesion": {"bar": "missed, with an error in a change of 0.73 J/m² where at most 0.45 was allowed, and 73% of signs right where 80% were needed", "least_change_taken_as_resolved": "0.8 J/m²"}}, "failed": {"a work of adhesion's change between two substrates": "an error in a change of 0.68 J/m², against a bar of 0.45 and 0.60 for predicting no change"}}, "warnings": ["There is no Hubbard U, and no spin unless the metal is a magnet, so electrons that pass to the oxide's cations are poorly described.", "The film is perfectly ordered, and none of its elements is let gather at a face. Its contact angle is only formal."], "work_of_adhesion_J_per_m2": 0.99, "work_to_part_J_per_m2": 0.99, "work_to_part_before_sides_relax_J_per_m2": 1.52, "work_to_part_by_PET_MAD_J_per_m2": 0.52, "given_back_as_sides_relax_J_per_m2": {"film": 0.12, "ceramic": 0.41}, "contact_angle_degrees": 107, "metal_surface_energy_J_per_m2": 1.41, "ceramic_surface_energy_mean_of_both_faces_J_per_m2": 1.31, "first_layer_above_highest_ceramic_atom_angstrom": 1.79, "first_layer_to_nearest_ceramic_atom": {"Au–O": {"least_angstrom": 2.29, "mean_angstrom": 2.79, "film_atoms": 7, "film_atoms_near_the_least": 3, "near_means_within_angstrom": 0.35}, "Au–Ta": {"least_angstrom": 2.92, "mean_angstrom": 3.73, "film_atoms": 7, "film_atoms_near_the_least": 1, "near_means_within_angstrom": 0.35}, "Au–In": {"least_angstrom": 2.88, "mean_angstrom": 3.42, "film_atoms": 7, "film_atoms_near_the_least": 3, "near_means_within_angstrom": 0.35}, "Cu–O": {"least_angstrom": 1.96, "mean_angstrom": 2.48, "film_atoms": 7, "film_atoms_near_the_least": 4, "near_means_within_angstrom": 0.35}, "Cu–Ta": {"least_angstrom": 3.04, "mean_angstrom": 3.58, "film_atoms": 7, "film_atoms_near_the_least": 3, "near_means_within_angstrom": 0.35}, "Cu–In": {"least_angstrom": 3.05, "mean_angstrom": 3.44, "film_atoms": 7, "film_atoms_near_the_least": 5, "near_means_within_angstrom": 0.35}}, "in_the_top_angstrom_of_a_cell_of_the_bare_face": "5 O, 1 In and 1 Ta", "area_angstrom2": 94.8, "film_principal_strains": [0.0448, 0.0046], "angle_as_laid_between_film_shortest_in_plane_bond_and_face_shortest_repeat_degrees": 21.0, "k_mesh": [4, 2, 1], "electron_barrier_with_HSE06_edges_eV": 2.18, "ceramic_HSE06_gap_on_its_mesh_eV": 5.46, "barrier_range_over_the_middle_atoms_eV": 1.32, "barrier_definition": "The bulk's HSE06 conduction edge, lined up on the electrostatic potential at the slab's middle atoms, less the slab's r²SCAN+rVV10 Fermi level. The range is the span of those atoms' line-ups. That span is between single sites of a thin, relaxed slab, and isn't the mean's error. In 173 test designs the innermost atoms alone moved the mean by at most about 0.25 eV.", "bulk_HSE06_and_r2SCAN_edges_seconds_on_16_CPUs": 35, "crystals": ["InTaO₄ is indexed in P2/c, with a = 4.831 Å, b = 5.777 Å, c = 5.155 Å, β = 91.3°, as DFT relaxed it. It started from the Crystallography Open Database's entry 4329321, which PET-MAD relaxed first.", "CuAu is indexed in P4/mmm, with a = 2.845 Å, c = 3.533 Å, as DFT relaxed it. It started from the Crystallography Open Database's entry 9004223, which PET-MAD relaxed first."], "structure_relaxed_by_PET_MAD": {"cell_angstrom": [[3.261, 6.789, 0.0], [-10.708, 6.789, 0.0], [0.0, 0.0, 27.731]], "elements": ["O", "O", "O", "O", "O", "O", "Ta", "Ta", "In", "In", "O", "O", "O", "O", "In", "In", "Ta", "Ta", "O", "O", "O", "O", "O", "O", "O", "O", "O", "O", "O", "O", "Ta", "Ta", "In", "In", "O", "O", "O", "O", "In", "In", "Ta", "Ta", "O", "O", "O", "O", "O", "O", "O", "O", "O", "O", "O", "O", "Ta", "Ta", "In", "In", "O", "O", "O", "O", "In", "In", "Ta", "Ta", "O", "O", "O", "O", "O", "O", "Cu", "Cu", "Cu", "Cu", "Cu", "Cu", "Cu", "Au", "Au", "Au", "Au", "Au", "Au", "Au", "Cu", "Cu", "Cu", "Cu", "Cu", "Cu", "Cu", "Au", "Au", "Au", "Au", "Au", "Au", "Au", "Cu", "Cu", "Cu", "Cu", "Cu", "Cu", "Cu", "Au", "Au", "Au", "Au", "Au", "Au", "Au", "Cu", "Cu", "Cu", "Cu", "Cu", "Cu", "Cu", "Au", "Au", "Au", "Au", "Au", "Au", "Au"], "positions_angstrom": [[2.484, 6.202, 5.5], [-4.501, 6.202, 5.5], [-1.801, 6.276, 5.596], [-8.785, 6.276, 5.596], [0.575, 8.324, 5.775], [-6.409, 8.324, 5.775], [-3.041, 5.149, 6.405], [-6.765, 11.937, 6.405], [-1.413, 8.243, 6.328], [-8.397, 8.243, 6.328], [0.225, 1.997, 6.345], [-3.498, 8.785, 6.345], [-4.482, 3.676, 6.33], [-8.206, 10.464, 6.33], [0.495, 4.12, 6.86], [-6.489, 4.12, 6.86], [1.973, 7.585, 6.675], [-5.012, 7.585, 6.675], [-1.62, 4.07, 7.223], [-5.343, 10.859, 7.223], [0.668, 6.115, 7.552], [-6.317, 6.115, 7.552], [-3.514, 6.26, 7.814], [-7.238, 13.048, 7.814], [-1.19, 8.063, 8.457], [-8.175, 8.063, 8.457], [-1.658, 1.378, 8.598], [-5.382, 8.167, 8.598], [0.694, 3.434, 8.888], [-3.03, 10.223, 8.888], [0.236, 6.75, 9.385], [-6.748, 6.75, 9.385], [-1.394, 3.337, 9.397], [-5.118, 10.125, 9.397], [-3.477, 3.83, 9.545], [-7.201, 10.619, 9.545], [-1.172, 5.528, 9.686], [-8.157, 5.528, 9.686], [-3.304, 5.997, 9.895], [-7.006, 12.825, 9.891], [-1.625, 9.382, 9.842], [-8.598, 9.386, 9.846], [1.621, 5.971, 10.432], [-5.386, 5.928, 10.432], [-3.042, 7.972, 10.605], [-9.993, 8.006, 10.659], [-0.234, 8.111, 10.775], [-7.233, 8.078, 10.805], [-1.133, 3.215, 11.497], [-4.845, 9.92, 11.439], [-2.109, 10.022, 11.696], [-9.062, 10.083, 11.678], [-3.037, 5.325, 12.043], [-6.756, 12.134, 11.994], [0.326, 1.89, 12.476], [-3.456, 8.553, 12.44], [1.881, 5.242, 12.602], [-5.144, 5.138, 12.632], [-0.207, 5.768, 12.775], [-7.276, 5.626, 12.81], [2.092, 7.511, 12.792], [-4.908, 7.348, 12.785], [0.005, 7.954, 12.852], [-7.03, 7.794, 12.899], [-1.62, 4.402, 12.88], [-5.435, 11.04, 12.811], [-2.03, 7.828, 13.36], [-9.07, 7.852, 13.523], [-2.856, 3.09, 13.668], [-6.757, 9.822, 13.447], [-0.027, 3.31, 13.784], [-4.055, 9.828, 13.825], [-6.933, 20.425, 15.725], [-10.704, 16.748, 15.615], [-11.315, 19.785, 15.669], [-12.566, 25.505, 15.734], [-11.836, 22.684, 15.668], [-16.499, 21.282, 15.545], [-6.531, 17.59, 15.49], [-8.342, 15.448, 15.805], [-8.95, 18.733, 15.716], [-9.388, 21.607, 15.789], [-13.895, 20.645, 15.694], [-9.794, 24.747, 15.414], [-14.592, 23.445, 15.771], [-15.264, 26.148, 15.425], [-5.011, 20.872, 17.872], [-8.843, 17.096, 17.815], [-9.44, 20.081, 17.9], [-13.898, 19.039, 17.814], [-10.051, 23.077, 17.777], [-14.517, 21.965, 17.877], [-15.13, 24.89, 17.834], [-7.494, 22.003, 17.839], [-11.364, 18.116, 17.829], [-11.966, 21.078, 17.833], [-13.22, 26.83, 17.849], [-12.589, 23.938, 17.848], [-17.017, 22.904, 17.746], [-6.955, 18.968, 17.865], [-7.569, 20.45, 20.015], [-8.167, 23.359, 20.015], [-12.026, 19.48, 20.015], [-13.222, 25.298, 20.015], [-12.624, 22.389, 20.015], [-17.081, 21.419, 20.015], [-6.971, 17.54, 20.015], [-8.901, 15.601, 20.016], [-9.499, 18.51, 20.016], [-10.097, 21.419, 20.016], [-14.554, 20.45, 20.016], [-10.695, 24.329, 20.016], [-15.152, 23.359, 20.016], [-5.042, 19.48, 20.016], [-5.816, 20.831, 22.231], [-9.675, 16.952, 22.231], [-10.273, 19.861, 22.231], [-11.469, 25.68, 22.231], [-10.871, 22.771, 22.231], [-15.328, 21.801, 22.231], [-15.926, 24.71, 22.231], [-8.343, 21.801, 22.232], [-12.202, 17.922, 22.232], [-12.8, 20.831, 22.232], [-13.996, 26.65, 22.232], [-13.398, 23.74, 22.232], [-7.147, 15.982, 22.232], [-7.745, 18.892, 22.232]]}, "structure_relaxed_by_DFT": {"cell_angstrom": [[3.261, 6.789, 0.0], [-10.708, 6.789, 0.0], [0.0, 0.0, 27.731]], "elements": ["O", "O", "O", "O", "O", "O", "Ta", "Ta", "In", "In", "O", "O", "O", "O", "In", "In", "Ta", "Ta", "O", "O", "O", "O", "O", "O", "O", "O", "O", "O", "O", "O", "Ta", "Ta", "In", "In", "O", "O", "O", "O", "In", "In", "Ta", "Ta", "O", "O", "O", "O", "O", "O", "O", "O", "O", "O", "O", "O", "Ta", "Ta", "In", "In", "O", "O", "O", "O", "In", "In", "Ta", "Ta", "O", "O", "O", "O", "O", "O", "Cu", "Cu", "Cu", "Cu", "Cu", "Cu", "Cu", "Au", "Au", "Au", "Au", "Au", "Au", "Au", "Cu", "Cu", "Cu", "Cu", "Cu", "Cu", "Cu", "Au", "Au", "Au", "Au", "Au", "Au", "Au", "Cu", "Cu", "Cu", "Cu", "Cu", "Cu", "Cu", "Au", "Au", "Au", "Au", "Au", "Au", "Au", "Cu", "Cu", "Cu", "Cu", "Cu", "Cu", "Cu", "Au", "Au", "Au", "Au", "Au", "Au", "Au"], "positions_angstrom": [[2.484, 6.202, 5.5], [-4.501, 6.202, 5.5], [-1.801, 6.276, 5.596], [-8.785, 6.276, 5.596], [0.575, 8.324, 5.775], [-6.409, 8.324, 5.775], [-3.041, 5.149, 6.405], [-6.765, 11.937, 6.405], [-1.413, 8.243, 6.328], [-8.397, 8.243, 6.328], [0.225, 1.997, 6.345], [-3.498, 8.785, 6.345], [-4.482, 3.676, 6.33], [-8.206, 10.464, 6.33], [0.495, 4.12, 6.86], [-6.489, 4.12, 6.86], [1.973, 7.585, 6.675], [-5.012, 7.585, 6.675], [-1.62, 4.07, 7.223], [-5.343, 10.859, 7.223], [0.668, 6.115, 7.552], [-6.317, 6.115, 7.552], [-3.514, 6.26, 7.814], [-7.238, 13.048, 7.814], [-1.19, 8.063, 8.457], [-8.175, 8.063, 8.457], [-1.658, 1.378, 8.598], [-5.382, 8.167, 8.598], [0.694, 3.434, 8.888], [-3.03, 10.223, 8.888], [0.236, 6.75, 9.385], [-6.748, 6.75, 9.385], [-1.394, 3.337, 9.397], [-5.118, 10.125, 9.397], [-3.477, 3.83, 9.545], [-7.201, 10.619, 9.545], [-1.172, 5.528, 9.686], [-8.157, 5.528, 9.686], [-3.312, 5.989, 9.92], [-7.015, 12.811, 9.91], [-1.631, 9.386, 9.856], [-8.603, 9.39, 9.856], [1.61, 5.964, 10.421], [-5.395, 5.928, 10.413], [-3.037, 7.971, 10.593], [-9.993, 8.0, 10.638], [-0.23, 8.114, 10.764], [-7.229, 8.084, 10.791], [-1.127, 3.196, 11.489], [-4.849, 9.903, 11.43], [-2.111, 10.023, 11.689], [-9.069, 10.082, 11.667], [-3.038, 5.313, 12.039], [-6.764, 12.118, 11.986], [0.322, 1.868, 12.459], [-3.455, 8.547, 12.437], [1.895, 5.22, 12.67], [-5.13, 5.108, 12.734], [-0.208, 5.749, 12.772], [-7.282, 5.615, 12.814], [2.101, 7.487, 12.77], [-4.895, 7.33, 12.77], [0.015, 7.92, 12.838], [-7.007, 7.776, 12.884], [-1.623, 4.389, 12.873], [-5.434, 11.036, 12.799], [-2.02, 7.843, 13.359], [-9.046, 7.86, 13.487], [-2.855, 3.064, 13.632], [-6.766, 9.814, 13.44], [-0.044, 3.269, 13.784], [-4.076, 9.81, 13.806], [-6.866, 20.425, 15.667], [-10.666, 16.726, 15.557], [-11.308, 19.788, 15.534], [-12.434, 25.526, 15.668], [-11.789, 22.622, 15.624], [-16.434, 21.283, 15.475], [-6.473, 17.699, 15.368], [-8.273, 15.457, 15.759], [-8.937, 18.728, 15.689], [-9.334, 21.573, 15.73], [-13.832, 20.668, 15.675], [-9.804, 24.711, 15.468], [-14.523, 23.466, 15.711], [-15.155, 26.185, 15.427], [-4.95, 20.874, 17.811], [-8.77, 17.096, 17.764], [-9.348, 20.087, 17.85], [-13.82, 19.045, 17.789], [-9.984, 23.087, 17.699], [-14.424, 21.993, 17.825], [-15.036, 24.9, 17.789], [-7.436, 22.008, 17.746], [-11.286, 18.124, 17.741], [-11.889, 21.063, 17.748], [-13.151, 26.848, 17.76], [-12.528, 23.95, 17.757], [-16.932, 22.926, 17.61], [-6.893, 18.948, 17.771], [-7.605, 20.432, 19.91], [-8.203, 23.342, 19.91], [-12.062, 19.462, 19.91], [-13.258, 25.281, 19.91], [-12.66, 22.372, 19.91], [-17.117, 21.402, 19.91], [-7.007, 17.523, 19.91], [-8.936, 15.583, 19.911], [-9.535, 18.493, 19.911], [-10.133, 21.402, 19.911], [-14.59, 20.432, 19.911], [-10.731, 24.312, 19.911], [-15.188, 23.342, 19.911], [-5.078, 19.463, 19.911], [-5.852, 20.814, 22.126], [-9.71, 16.935, 22.126], [-10.309, 19.844, 22.126], [-11.505, 25.663, 22.126], [-10.907, 22.753, 22.126], [-15.364, 21.784, 22.126], [-15.962, 24.693, 22.126], [-8.379, 21.784, 22.127], [-12.238, 17.904, 22.127], [-12.836, 20.814, 22.127], [-14.032, 26.633, 22.127], [-13.434, 23.723, 22.127], [-7.183, 15.965, 22.127], [-7.781, 18.874, 22.127]]}, "run_times": ["search of a film's placings with PET-MAD (128 atoms): 84 s on 16 vCPUs (Intel Xeon).", "r²SCAN+rVV10 relaxation of a slab, 5 runs (56 to 128 atoms): 88 to 405 s each on 16 vCPUs (AMD EPYC, Intel Xeon).", "r²SCAN+rVV10 levels of a slab (128 atoms): 132 s on 16 vCPUs (AMD EPYC)."]}